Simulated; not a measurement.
{"formula": "RbPaOS2", "space_group": "P2_1/m", "property": "band gap", "method": {"name": "HSE06, without phonons or spin–orbit coupling, but for the values that name the coupling", "program": "dft", "known_error": "In our three tests on gaps that end in an empty f level, HSE06 without spin–orbit coupling lay 0 to 1.1 eV above the measured optical gap."}, "notes": ["HSE06's band edges were sought on its k-mesh, at points where the ground state's bands lie at or near their edges, and where its own levels pointed to a narrower gap. So a place that symmetry doesn't fix is usually taken from those bands, and is only rough.", "The change that spin–orbit coupling makes to the gap is from HSE06 made self-consistent with it.", "Coordinates of k are in the reciprocal axes of the conventional cell.", "The remaining notes are on the crystal's structure and ground state.", "Few compounds of Pa have been made, so a missing competing phase is likelier than usual."], "values": {"band_gap_eV": 3.48, "gap_type": "indirect, but nearly direct", "valence_top_at": "zone-boundary point k = (0.5, 0, 0)", "conduction_bottom_at": "near k = (0.23, 0.17, 0.04)", "least_direct_gap_eV": 3.49, "least_direct_gap_at": "zone-boundary point k = (0.5, 0, 0)", "band_gap_with_spin_orbit_eV": 3.39, "gap_type_with_spin_orbit": "indirect", "least_direct_gap_with_spin_orbit_eV": 3.46}, "structure": {"cell": {"a": 7.701, "b": 4.134, "c": 8.853, "beta": 105.75}, "sites": [["Rb", "2e", 0.1973, 0.25, 0.3101], ["Pa", "2e", 0.3085, 0.25, 0.8208], ["O", "2e", 0.0572, 0.25, 0.7656], ["S", "2e", 0.6592, 0.25, 0.3639], ["S", "2e", 0.6762, 0.25, 0.9615]], "relaxed_in": "r²SCAN+rVV10", "starting_structure": "a calculated one from the Alexandria database"}, "ground_state": {"method": "r²SCAN+rVV10", "program": "dft", "energy_above_hull_meV_per_atom": 56, "band_gap_eV": 2.52, "band_gap_with_spin_orbit_eV": 2.35, "magnetic_order": "none"}, "run_times": {"this_property": ["HSE06 single point with band energies, 2 runs (10 atoms): 38 s (18 k-points, bands at 3 k-points) and 61 s (48 k-points, bands at 5 k-points) on 16 vCPUs.", "HSE06+SOC single point with band energies (10 atoms, 18 k-points, bands at 3 k-points): 2.2 min on 16 vCPUs (AMD EPYC).", "Together these used 62 vCPU-minutes."]}}